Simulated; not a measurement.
{"formula": "La2RhCu2", "space_group": "C2/m", "property": "relaxed structure and formation energy", "method": {"name": "r²SCAN", "program": "dft", "known_error": "On alloys and other crystals with few anions or none in our tests, it missed measured formation enthalpies by 0.05 eV per atom and volumes by 1.5% on average. Its competing phases and elements may have used any of our builds. Put on one zero, their energies agreed within 0.13 meV per atom in nine of ten, but about one magnetic run in fifty ended in another state."}, "notes": ["A learned potential took the relaxation's first steps, and DFT finished it. No distortion of lower symmetry was looked for, except any that an order of spins or orbitals brings, so the crystal may be unstable against one.", "The hull is built from a list of measured and predicted phases of these elements, in the same method. Most of those were relaxed by a learned potential and then loosely by DFT, which in a few left the potential's cell as it was.", "In our tests the cohesive energies of 22 transition metals missed by 0.4 eV per atom on average, and a compound carries its elements' errors in proportion.", "The states at the Fermi level are averaged over about 0.1 eV.", "A label such as La1 counts that element's sites, in the structure's order.", "The formation energy is relative to double hcp La, fcc Rh and fcc Cu.", "Our list of phases has no other structure of this formula, so none was compared."], "values": {"formation_energy_eV_per_atom": -0.388, "energy_above_hull_meV_per_atom": 53, "cohesive_energy_eV_per_atom": 4.61, "band_gap_eV": 0.0, "states_at_fermi_level_per_eV_per_atom": 0.67, "unenhanced_sommerfeld_coefficient_mJ_per_K2_per_mol_of_atoms": 1.57, "density_g_per_cm3": 7.43, "volume_Å3_per_atom": 22.69, "magnetic_order": "none", "dimensions_of_bonding": 3, "is_polar": false, "nearest_neighbours_Å": {"Cu–Cu": 2.42, "Rh–Cu": 2.57, "La–Rh": 2.91}, "neighbours": {"La1": "4 Rh (2 at 2.93, 1 at 3.38 and 1 at 3.48 Å), 7 Cu at 3.09 to 3.38 Å and 1 La at 3.75 Å", "La2": "2 Rh at 2.91 Å, 6 Cu at 3.04 to 3.22 Å and 8 La at 3.75 to 4.14 Å", "Rh": "3 Cu (2 at 2.57 and 1 at 2.58 Å) and 6 La (4 at 2.91 to 2.93 and 2 at 3.38 to 3.48 Å)", "Cu1": "1 Cu at 2.42 Å, 2 Rh at 2.57 Å and 6 La at 3.09 to 3.16 Å", "Cu2": "1 Rh at 2.58 Å, 1 Cu at 2.60 Å (Rh–Cu–Cu 112°) and 7 La at 3.04 to 3.38 Å"}, "lowest_mixture_of_other_formulas": [{"formula": "LaCu2", "space_group": "P6/mmm", "share_of_atoms": 0.6, "formation_energy_eV_per_atom": -0.195, "structure_is_from": "the Materials Project"}, {"formula": "LaRh", "space_group": "P6_3/mmc", "share_of_atoms": 0.4, "formation_energy_eV_per_atom": -0.812, "structure_is_from": "Alexandria"}], "energy_above_that_mixture_meV_per_atom": 53}, "structure": {"cell": {"a": 10.76, "b": 4.06, "c": 11.637, "beta": 116.83}, "sites": [["La", "4i", 0.0624, 0, 0.3609], ["La", "4i", 0.2037, 0, 0.1193], ["Rh", "4i", 0.2736, 0, 0.6925], ["Cu", "4i", 0.3791, 0, 0.4199], ["Cu", "4i", 0.4872, 0, 0.106]], "relaxed_in": "r²SCAN", "before_relaxation": {"source": "a calculated one from the Alexandria database", "space_group": "C2/m", "cell": {"a": 10.854, "b": 4.085, "c": 11.633, "beta": 116.76}, "sites": [["La", "4i", 0.0603, 0, 0.3604], ["La", "4i", 0.2026, 0, 0.1189], ["Rh", "4i", 0.2748, 0, 0.6931], ["Cu", "4i", 0.3784, 0, 0.4206], ["Cu", "4i", 0.4838, 0, 0.106]]}}, "notes_on_the_results": {"notes": ["No lower state came from starting with parallel or opposed spins."]}, "run_times": {"relaxation_and_ground_state": ["The learned potential PET-MAD, first guess at the structure, which DFT may not use (10 atoms): 12 s on 4 vCPUs (AMD EPYC).", "r²SCAN single point, 3 runs (10 atoms): from 12 s (162 k-points, light settings) to 25 s (48 k-points, spin-polarised) on 4 vCPUs (AMD EPYC), summing to 51 s.", "r²SCAN single point, 9 runs: from 12 s (10 atoms, 180 k-points, spin-polarised, light settings) to 43 s (20 atoms, 90 k-points, spin-polarised, light settings) on 16 vCPUs (AMD EPYC), summing to 3.1 min.", "r²SCAN relaxation (10 atoms, 200 k-points, 6 steps): 31 s on 16 vCPUs (AMD EPYC).", "r²SCAN single point with band energies (10 atoms, 240 k-points, bands at 283 k-points): 23 s on 16 vCPUs (AMD EPYC).", "Together these used 69 vCPU-minutes."]}}